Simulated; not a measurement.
{"step": "Ni(CH2CHCH2)(Cp)* → Ni(CH2CHCH2)* + (Cp)*", "covered_by": "N(CH3)2*, 3 in the cell, or 2.6 a nm²", "abbreviations": {"Cp": "cyclopentadienyl, C5H5"}, "face": "NiSi₂(111)", "about": "Part of a network of reactions for the thermal atomic layer deposition of NiSi2 on itself. The slab was cut from the crystal at rev-vdW-DF2's lattice (a = 5.437 Å), and is 10.9 Å thick, with its lowest 50% of atoms held and Si outermost. In rev-vdW-DF2 it had the lowest surface energy of 18 endings of 9 low-index faces that aren't polar, each in its smallest cell, at chemical potentials midway between those of the film's equilibria with its two neighbouring solids. In rev-vdW-DF2's tests of this slab with Cl, CO and an adatom, a finer k-mesh than the energies' moved an energy of adsorption by up to 0.02 eV (2.5%), a wider cell (where the site was the same) by 0.009 eV (1.1%), and more held layers by 0.01 eV (1.2%), where the percentages are of those energies' mean size.", "method": "Plane-wave PAW DFT in our DFT code. rev-vdW-DF2 made the structures and vibrations, from starts that learned potentials proposed, and r²SCAN+rVV10, optB88-vdW and RPBE are single points on those structures. optB88-vdW is close kin to rev-vdW-DF2, so their agreement shows little. RPBE has no dispersion, so it binds large fragments too weakly, to the slab and to each other. A star marks what is adsorbed. Energies are electronic, with no zero-point energy unless they say so. PET-MAD ran with D3 dispersion. The slab is Ni36Si72, with its lowest 54 atoms held, in a cell of 1.15 nm² by 30 Å, with a dipole correction. Its k-mesh is 2×2 shifted for structures and 3×3 shifted for energies, which are extrapolated from a Gaussian smearing of 0.2 eV. Each energy had a search for lower electronic states. rev-vdW-DF2's also tested for a magnet, and the other methods have spin only where it found one. In a bond or a structure the slab's atoms are marked (s) and the layer's (l), and z is from the slab's highest atom under the layer alone. Atoms count as bonded within 1.22 times the sum of their covalent radii plus 0.1 Å, and hollows of different stacking aren't told apart. Wavenumbers are with the slab held still, so by the reduced mass the stretch of a bond to one of its atoms is too low, by up to about half where that atom is much the lighter. The layer is held still too, so the stretch of a heavy atom's bond to one of its light atoms can be several times too low. The layer's copies are spectators, and whatever the equation names is added to them. Every structure has that same count, which stay whole on the slab but are arranged anew, and its energy is taken against the layer alone, as its own search arranged it, which needn't be the lowest way. What is added can squeeze the spectators into the rest of a small cell, which can cost more than on a wide face at this coverage. Only a metal atom that is added, bare or in a complex, may bond to spectators, and not if one of its ligands is their like. Any other bond to one counts as another species, and so as another step. Whether such a layer would form, or last at a process's temperature, isn't tested here. Each reactant and product is at its lowest found, in a cell of its own with the whole layer. But Ni(CH2CHCH2)(Cp)* was sought by landing the free molecule, so a lower form may lie behind a barrier. A path may pass through such a form, and the values still count from the given one.", "the_layer_alone_in_rev-vdW-DF2": {"copies_by_their_bonds": {"N to 1 Si": 3}}, "search": "The learned potential PET-MAD began 32 scans, tried tops in 144 further arrangements of the spectators, and refined the lowest. DFT tried 4 of its lowest paths, and a lower one may exist. Moves between sites, of the spectators too, are taken to be faster than the step.", "known_errors": ["Against 15 barriers of small molecules on Ru, Rh, Ir and NiAl, derived from measurements (three are those of functionals that match molecular beams, one of them RPBE), the mean absolute error was 0.41 eV (46% of the mean size) in rev-vdW-DF2, 0.50 (55%) in r²SCAN+rVV10, 0.35 (39%) in optB88-vdW and 0.16 (18%) in RPBE. On average rev-vdW-DF2 put the 7 from the gas 0.56 eV (77%) too low, the 5 splittings on the surface 0.29 eV (31%) too low and the 3 recombinations 0.28 eV (22%) too high. In rev-vdW-DF2, 29 differences between them of over 0.2 eV (0.87 on average) were 58% off, and 86% had the right sign. So rev-vdW-DF2 missed our pass mark (0.2 eV and 25%, with differences under 50% off and 85% right in sign). RPBE met it. Trends between faces are barely tested. No measured case had a halogen, a precursor or a large ligand, or was on Mo or a silicide.", "In all 26 whole reactions that were checked against tabulated enthalpies (of metal halides, carbonyls and RuO₄), all four methods put the way from the gaseous precursor to the film too far uphill, by a mean 1.6 to 1.9 eV a molecule (47% to 57% of the mean size). Their spread doesn't show this error, and how it's shared among the steps is unknown.", "That check is of clean faces. Among spectators only two values were checked, water's binding among O on Ru and CO's barrier to burning among O on Rh (with 0.44 of a layer, against the measured 0.5), and the mean absolute error was 0.18 eV (20% of the mean size) in rev-vdW-DF2, 0.33 (37%) in r²SCAN+rVV10, 0.18 (21%) in optB88-vdW and 0.27 (30%) in RPBE. These are too few for a pass.", "A lower arrangement may exist. A fragment that is no step's reactant has seldom had such a start.", "Of 161 random states and tops on covered faces, a search twice as long from another seed found one lower by over 0.1 eV for 29 (18%), by 1.12 eV at most, and only a higher one for 25. It found one for 1 of the 2 that had none.", "In 14 random cases with no spin in the narrower cells, VASP's r²SCAN+rVV10 gave the saddles' heights over their two ends within 0.008 eV of this program's on average (1.0% of their mean size), and 0.04 eV at worst."], "outcome": "The top is a saddle that was converged on DFT's forces, with a negative curvature along its mode. DFT relaxations from its two sides gave the structures before and after it. Those could stop at 0.05 eV/Å, so either may be a shelf and no true minimum.", "top_above_the_reactants_eV": {"covered": {"rev-vdW-DF2": 0.54, "r²SCAN+rVV10": 0.67, "optB88-vdW": 0.57, "RPBE": 0.51, "range": "0.16 eV, 28% of their mean size (0.13 eV without RPBE)"}, "clean": {"rev-vdW-DF2": 0.43, "r²SCAN+rVV10": 0.59, "optB88-vdW": 0.4, "RPBE": 0.46}}, "top_above_the_free_molecule_eV": {"covered": {"rev-vdW-DF2": -0.74, "r²SCAN+rVV10": -0.78, "optB88-vdW": -0.92, "RPBE": 1.3, "range": "2.22 eV, 237% of their mean size (0.18 eV without RPBE)", "signs": "differ, but only by RPBE's"}, "clean": {"rev-vdW-DF2": -1.28, "r²SCAN+rVV10": -1.35, "optB88-vdW": -1.44, "RPBE": 0.01}}, "rise_of_the_top_from_the_clean_face_eV": {"rev-vdW-DF2": 0.55, "r²SCAN+rVV10": 0.57, "optB88-vdW": 0.52, "RPBE": 1.3, "range": "0.78 eV, 106% of their mean size (0.05 eV without RPBE)", "signs": "agree"}, "entrance": "PET-MAD pressed the molecule through the layer onto the slab and lifted it off in several ways, and DFT relaxed only the highest point of the lowest one or two, with the height of its centre held and springs that keep its bonds from stretching far, which can raise it. A point whose layer then moved by over 0.8 Å is passed over, so the easiest way in may be lower. It lay 6.3 Å from the slab, and at -0.15 eV against the free molecule in rev-vdW-DF2. So no clear barrier over the gas was seen, but the potential may hide one further in. The layer moved by up to 0.5 Å in that relaxation, so a point further in may lie higher.", "rates": {"about": "By transition-state theory, at kT/h over the highest in free energy of the top and the two sides, with no tunnelling, diffusion or count of equivalent paths. Where two fragments meet, a constant is per site, and is to be multiplied by both coverages. The adsorbate's atoms vibrate harmonically on a rigid slab, with imaginary modes and those under 50 cm⁻¹ raised to that, which understates the entropy of what is loosely bound. They leave out the layer's own vibrations and the entropy of its arrangements. The products apart have no energy here, so no rise to them is counted.", "°C": [200, 300, 400], "forward": {"rev-vdW-DF2_zero_point_change_to_the_top_eV": -0.04, "rev-vdW-DF2_prefactor_over_the_top_at_300_°C_per_s": "1.1e+13", "log10_rate_constant_per_s": {"rev-vdW-DF2": [7.7, 8.7, 9.4], "r²SCAN+rVV10": [6.3, 7.5, 8.4], "optB88-vdW": [7.4, 8.4, 9.1], "RPBE": [7.9, 8.9, 9.5], "range": [1.6, 1.4, 1.1], "range_without_RPBE": [1.4, 1.2, 1.0]}}, "from_the_gas": {"about": "Of an ideal gas that is trapped at every collision, and then either leaves or takes this step, on 15 sites a nm². It assumes a free way to where the path begins, which may be a ready hole in the layer, so the real chance may be orders of magnitude lower.", "collisions_per_site_and_s_at_10_Pa": [6300.0, 5700.0, 5300.0], "log10_chance_per_collision_if_the_way_in_is_free": {"rev-vdW-DF2": [0.0, -0.1, -0.3], "r²SCAN+rVV10": [0.0, 0.0, -0.2], "optB88-vdW": [0.0, 0.0, 0.0], "RPBE": [-19.7, -17.1, -15.3], "range": [19.7, 17.1, 15.3], "range_without_RPBE": [0.0, 0.1, 0.3]}}}, "in_rev-vdW-DF2": {"apart": {"Ni(CH2CHCH2)(Cp)*": "Ni to 1 Si; C to 1 Si"}, "along_the_path": {"before": {"eV_against_the_top_on_the_structures_mesh": -0.32, "parting_Ni1–C12_Å": 2.19, "bonded": "Ni to 1 Ni and 2 Si; C to 1 Si"}, "top": {"eV_against_the_top_on_the_structures_mesh": 0.0, "parting_Ni1–C12_Å": 2.76, "bonded": "Ni to 1 Ni and 4 Si; C to 1 Si"}, "after": {"eV_against_the_top_on_the_structures_mesh": -0.72, "parting_Ni1–C12_Å": 4.06, "bonded": "Ni to 3 Ni and 4 Si; C to 1 Si (×2)"}}, "at_the_top": {"bonds_to_the_slab_Å": {"Ni1–Si(s)": [2.27, 2.37, 2.49, 2.74], "Ni1–Ni(s)": [2.6], "C7–Si(s)": [1.91]}, "own_bonds_Å": {"Ni1–C2": 2.14, "Ni1–C5": 2.15, "C2–C5": 1.38, "C5–C7": 1.5, "C10–C12": 1.43, "C12–C14": 1.45, "C14–C16": 1.38, "C10–C18": 1.39, "C16–C18": 1.44}, "bader_charge_e": -0.93, "bader_charges_e": {"Ni1": 0.07, "C2": -0.14, "C5": -0.11, "C7": -0.62, "C10": -0.07, "C12": -0.11, "C14": -0.09, "C16": -0.08, "C18": -0.06}, "work_function_eV": {"the_layer_alone": 3.94, "with_it": 4.28}, "wavenumbers_cm-1": "71i 34 70 82 97 133 145 164 179 187 231 240 311 390 453 540 563 591 672 690 700 722 736 779 813 834 853 895 903 940 957 986 989 1026 1045 1070 1114 1145 1229 1253 1265 1344 1370 1385 1395 1462 1507 2974 3026 3045 3073 3091 3099 3110 3115 3126 3128", "to_the_nearest_spectators_Å": ["H6–H(l) 1.96", "H4–H(l) 2.32", "H8–N(l) 2.52"], "structure_Å": "Ni1 0.00 0.00 0.83; C2 -0.07 1.38 2.46; H3 -0.86 0.97 3.09; H4 -0.20 2.41 2.11; C5 1.19 0.83 2.42; H6 1.37 -0.08 3.01; C7 2.35 1.56 1.83; H8 2.26 2.65 1.95; H9 3.32 1.24 2.22; C10 -0.76 -1.60 3.78; H11 0.12 -2.20 3.98; C12 -1.49 -1.56 2.55; H13 -1.43 -2.34 1.79; C14 -2.63 -0.69 2.74; H15 -3.38 -0.45 1.99; C16 -2.59 -0.21 4.04; H17 -3.29 0.48 4.49; C18 -1.42 -0.77 4.69; H19 -1.12 -0.57 5.71; Si(s) 0.32 0.03 -1.64; Ni(s) -1.62 -1.04 -0.92; Si(s) 2.29 1.23 -0.05; Si(s) -1.70 1.17 -0.11; Si(s) 0.31 -2.18 -0.05; H(l) 2.93 -0.92 2.18; H(l) -1.68 4.08 2.76; N(l) 4.02 4.44 1.80"}}, "notes": ["On the clean face, the reactants are still whole on both sides of the saddle, so it only changes how they're bound.", "The two faces' tops are bound in unlike ways, so their difference includes a change of path.", "In RPBE the reactant lies above the free molecule at this structure, so barriers and rates from that state mean little there."], "run_times": ["a search for a fragment's layers with the learned potential PET-MAD (189 atoms): 6,676 s on 16 vCPUs (AMD EPYC).", "anneals by molecular dynamics, and relaxations with a learned potential, and not DFT (135 atoms): 94 s on one shared H100.", "relaxations with a learned potential, and not DFT (135 atoms): 1 s on one shared H100.", "rev-vdW-DF2 relaxation of a slab in our DFT code, 4 runs (135 atoms): 136 to 416 s each on 16 vCPUs (AMD EPYC).", "rev-vdW-DF2 single point on a slab in our DFT code, with a search for lower electronic states, 4 runs (135 to 154 atoms): 29 to 961 s each on 16 vCPUs (AMD EPYC, Intel Xeon).", "a search for a fragment's poses with the learned potential PET-MAD (127 atoms): 819 s on 16 vCPUs (AMD EPYC).", "a search for a step's saddles with the learned potential PET-MAD, 2 runs (127 to 154 atoms): 2,595 to 5,259 s each on 16 vCPUs (AMD EPYC).", "a search for a fragment's poses among spectators with the learned potential PET-MAD (154 atoms): 2,046 s on 16 vCPUs (AMD EPYC).", "rev-vdW-DF2 search for a saddle and its ends in our DFT code, with the learned potential PET-MAD choosing the steps (154 atoms): 2,109 s on 16 vCPUs (AMD EPYC).", "r²SCAN+rVV10 single point on a slab in our DFT code, with a search for lower electronic states, 2 runs (135 to 154 atoms): 184 to 365 s each on 16 vCPUs (AMD EPYC, Intel Xeon).", "optB88-vdW single point on a slab in our DFT code, with a search for lower electronic states, 2 runs (135 to 154 atoms): 215 to 252 s each on 16 vCPUs (Intel Xeon).", "RPBE single point on a slab in our DFT code, with a search for lower electronic states, 2 runs (135 to 154 atoms): 57 to 92 s each on 16 vCPUs (AMD EPYC, Intel Xeon).", "rev-vdW-DF2 force constants of an adsorbate by finite differences in our DFT code, 4 runs (154 atoms): 461 to 1,076 s each on 16 vCPUs (AMD EPYC, Intel Xeon)."]}